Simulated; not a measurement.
{"formula": "TlIn2NpCl6", "space_group": "C2/m", "property": "relaxed structure and formation energy", "method": {"name": "r²SCAN+U (U = 1 eV on Np)", "program": "dft", "known_error": "On 18 oxides and halides of Np and Pu in our tests, each left out of the fit of its elements' energies, it missed measured formation enthalpies by 0.04 eV per atom on average, but, partly against estimated enthalpies, it put some halides 0.05 to 0.27 too low."}, "notes": ["A learned potential took the relaxation's first steps, and DFT finished it. No distortion of lower symmetry was looked for, except any that an order of spins or orbitals brings, so the crystal may be unstable against one.", "The values with spin–orbit coupling rest on a further run, with no atom moved and the spins started along c. All the others leave it out.", "The hull is built from a list of measured and predicted phases of these elements, in the same method. Most of those were relaxed by a learned potential and then loosely by DFT, which in a few left the potential's cell as it was.", "The energies of the metals with a U, and of O₂, F₂ and Cl₂, each have a shift that is fitted to measured formation enthalpies.", "In our tests on halides, partly against estimated enthalpies, the method favoured trivalent Np too much, by up to 0.25 eV per atom, which bears on the energy above the hull.", "A label such as Cl1 counts that element's sites, in the structure's order.", "The formation energy is relative to hcp Tl, tetragonal In, Np's fitted energy and Cl₂'s fitted energy.", "Our list of phases has no other structure of this formula, so none was compared.", "The moments on neptunium are the spins alone, without the orbital moment, which opposes the spin and is usually as large or larger. The real moments on neptunium, and their order, may be quite different, or they may vanish.", "Neptunium has no stable isotope, so this crystal is radioactive.", "The formation energy isn't corrected for spin–orbit coupling.", "In our tests on NpO₂ and PuO₂, the gap in r²SCAN+U was 0.9 to 1.4 eV too narrow (against the measured gaps in McCleskey et al., J. Appl. Phys. 113, 013515, 2013).", "With spin–orbit coupling a gap in r²SCAN+U is usually too narrow, so it needn't be nearer the real one than the gap without.", "r²SCAN+U can choose the wrong magnetic order, or give one to a crystal that really has none."], "caution": "Some of these results are doubtful; see the notes after them.", "values": {"formation_energy_eV_per_atom": -1.553, "energy_above_hull_meV_per_atom": 65, "band_gap_eV": 2.35, "gap_is_direct": false, "least_direct_gap_eV": 2.4, "density_g_per_cm3": 4.22, "volume_Å3_per_atom": 34.77, "magnetic_order": "ferromagnetic", "kind_of_order_is_decided_in_this_method": false, "net_moment_μB_per_formula_unit": 4.0, "band_gap_with_spin_orbit_eV": 2.03, "dimensions_of_bonding": 3, "is_polar": false, "nearest_neighbours_Å": {"Np–Cl": 2.72, "In–Cl": 3.09, "Tl–Cl": 3.17}, "neighbours": {"Tl": "6 Cl (4 at 3.17 and 2 at 3.19 Å) [TlCl₆ octahedron, angles 72 to 108°]", "In": "5 Cl (2 at 3.09, 2 at 3.13 and 1 at 3.67 Å) [2 more Cl at 3.96 Å]", "Np": "6 Cl (2 at 2.72 and 4 at 2.76 Å) [NpCl₆ octahedron, angles 85 to 95°]", "Cl1": "1 Np at 2.72 Å, 1 Tl at 3.19 Å and 1 In at 3.67 Å", "Cl2": "1 Np at 2.76 Å, 2 In at 3.09 and 3.13 Å and 1 Tl at 3.17 Å"}, "lowest_mixture_of_other_formulas": [{"formula": "InCl", "space_group": "P2_13", "share_of_atoms": 0.4, "formation_energy_eV_per_atom": -0.968, "structure_is_from": "the Materials Project"}, {"formula": "Tl2NpCl5", "space_group": "Pnma", "share_of_atoms": 0.4, "formation_energy_eV_per_atom": -1.848, "structure_is_from": "Alexandria"}, {"formula": "NpCl3", "space_group": "P6_3/m", "share_of_atoms": 0.2, "formation_energy_eV_per_atom": -2.461, "structure_is_from": "the Materials Project"}], "energy_above_that_mixture_meV_per_atom": 65}, "structure": {"cell": {"a": 13.271, "b": 7.485, "c": 8.301, "beta": 122.51}, "sites": [["Tl", "2a", 0, 0, 0], ["In", "4i", 0.2466, 0, 0.7012], ["Np", "2d", 0, 0.5, 0.5], ["Cl", "4i", 0.2801, 0, 0.1702], ["Cl", "8j", 0.0874, 0.2505, 0.3599]], "relaxed_in": "r²SCAN+U (U = 1 eV on Np)", "before_relaxation": {"source": "a calculated one from the Alexandria database", "space_group": "C2/m", "cell": {"a": 13.225, "b": 7.853, "c": 8.063, "beta": 122.26}, "sites": [["Tl", "2a", 0, 0, 0], ["In", "4i", 0.2472, 0, 0.7085], ["Np", "2d", 0, 0.5, 0.5], ["Cl", "4i", 0.2852, 0, 0.1535], ["Cl", "8j", 0.0828, 0.2616, 0.3515]]}}, "notes_on_the_results": {"notes": ["Through its 6 Cl, Tl shares edges with 2 In, and corners with 6 In and 6 Np. Through its 5 Cl, In shares edges with 1 Tl, 2 In and 1 Np, and corners with 3 Tl and 3 Np. Through its 6 Cl, Np shares edges with 2 In, and corners with 6 Tl and 6 In.", "The magnetic order is undecided, since the lowest states are too close to rank with confidence. The spins lie 7.5 Å or more apart and hardly couple, so they would be paramagnetic at all but the lowest temperatures.", "Occupations of the f shells' natural orbitals, out of 1 for each spin, with U = 1 eV on Np: Np, majority 1.00 × 3, 0.99, 0.04 × 2, 0.01 and minority 0.04 × 2, 0.03, 0.01 × 3, 0.00. These 5f orbitals are found without spin–orbit coupling, which would mix them, so the real states are combinations of them.", "The electrons with a U may settle in several states, and this is the lowest that a search found in this cell.", "The band gap is indirect, from the zone-boundary point k = (0.5, 0.5, 0) to the zone-boundary point k = (1, 0, 0). Both edges of the gap belong to the majority spin. The least direct gap within one spin lies at the zone-boundary point k = (1, 0, −0.5). Here k is in the reciprocal axes of the conventional cell."]}, "run_times": {"relaxation_and_ground_state": ["The learned potential PET-OMat, first guess at the structure, which DFT may not use (10 atoms): 12 s on 4 vCPUs (AMD EPYC).", "r²SCAN+U single point, 11 runs (spin-polarised): from 21 s (10 atoms, 16 k-points, light settings) to 2.1 min (10 atoms, 3×3×3 k-mesh) on 4 vCPUs (Intel Xeon), summing to 9.4 min.", "r²SCAN+U single point, 2 runs (20 atoms, spin-polarised, light settings): 19 s (18 k-points) and 25 s (16 k-points) on 16 vCPUs (Intel Xeon).", "r²SCAN+U search for the lowest filling of the orbitals, 2 runs (10 atoms, spin-polarised, light settings): 31 s (8 k-points) and 52 s (2×2×2 k-mesh) on 4 vCPUs (Intel Xeon).", "r²SCAN+U relaxation, 4 runs (spin-polarised): from 69 s (10 atoms, 120 k-points, 2 steps) to 2.0 min (10 atoms, 3×3×3 k-mesh, 14 steps) on 16 vCPUs, summing to 6.8 min.", "r²SCAN+U single point with band energies, 2 runs (10 atoms, 120 k-points, spin-polarised): 45 s (bands at 74 k-points) and 45 s (bands at 52 k-points) on 16 vCPUs (Intel Xeon).", "r²SCAN+U single point with band energies (10 atoms, 24 k-points, bands at 13 k-points, spin-polarised): 59 s on 4 vCPUs (Intel Xeon).", "r²SCAN+U+SOC single point with band energies, 2 runs (10 atoms, 24 k-points): 2.6 min (bands at 13 k-points) and 8.1 min (with a search for the band edges over many further k-points) on 16 vCPUs (Intel Xeon).", "Together these used 6.1 vCPU-hours."]}}